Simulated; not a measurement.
{"formula": "Dy3Ag4Sn4", "space_group": "Immm", "property": "relaxed structure and formation energy", "method": {"name": "r²SCAN", "program": "our DFT code", "known_error": "On compounds of trivalent lanthanides with 4f in the core in our tests, it missed measured volumes by 1.5% and five formation enthalpies by 0.1 eV per atom on average. Its competing phases and elements may have used one too. Put on one zero, their energies agreed within 0.13 meV per atom in nine of ten, but about one magnetic run in fifty ended in another state."}, "notes": ["A learned potential took the relaxation's first steps, and DFT finished it. No distortion of lower symmetry was looked for, except any that an order of spins or orbitals brings, so the crystal may be unstable against one.", "The values with spin–orbit coupling rest on a further run, with no atom moved. All the others leave it out. The coupling's change in the states at the Fermi level is from a coarse mesh of k-points, which in our tests left it up to 0.06 per eV per atom off.", "The hull is built from a list of measured and predicted phases of these elements, in the same method. Most of those were relaxed by a learned potential and then loosely by DFT, which in a few left the potential's cell as it was.", "The states at the Fermi level are averaged over about 0.1 eV.", "A label such as Dy1 counts that element's sites, in the structure's order.", "The formation energy is relative to hcp Dy (taken without spin, though weak 5d moments would lower it by about 20 meV per atom), fcc Ag and grey Sn.", "Our list of phases has no other structure of this formula, so none was compared.", "Dy is calculated as trivalent, with its 4f electrons held in the core, so their moment and levels are left out. Its PAW file is pslibrary's, regenerated with an added f projector that was set by agreement with VASP.", "Holding 4f in the core leaves false steps in formation energy from one lanthanide to the next. The energy above the hull mostly cancels these steps. r²SCAN puts grey tin, the reference for Sn, about 0.1 eV per atom too far below white tin, the metal (against the real difference in Mehl et al., arXiv:2010.07168). So a metal's formation energy can be about 0.1 eV too high for each Sn atom, as our fit to measured intermetallics also finds, with a wide scatter. That changes its energy above the hull only where elemental Sn is a competing phase. A frozen 4f shell overstates the lanthanides' contraction. In our r²SCAN tests against measured cells, insulators' volumes were typically 2% too large with Pr or Nd and 1 to 2% too small with Dy to Tm, against 0.5% too large with Y, La or Lu.", "Its values with spin–orbit coupling are our DFT code's without it, plus the changes that VASP finds in r²SCAN, since our DFT code can't add it with our PAW files that hold 4f electrons in the core."], "values": {"formation_energy_eV_per_atom": -0.537, "energy_above_hull_meV_per_atom": 9, "band_gap_eV": 0.0, "states_at_fermi_level_per_eV_per_atom": 0.21, "unenhanced_sommerfeld_coefficient_mJ_per_K2_per_mol_of_atoms": 0.48, "density_g_per_cm3": 9.13, "volume_Å3_per_atom": 23.04, "magnetic_order_without_4f_moments": "none", "formation_energy_with_spin_orbit_eV_per_atom": -0.535, "band_gap_with_spin_orbit_eV": 0.0, "states_at_fermi_level_with_spin_orbit_per_eV_per_atom": 0.21, "dimensions_of_bonding": 3, "is_polar": false, "nearest_neighbours_Å": {"Ag–Sn": 2.72, "Dy–Sn": 3.19, "Dy–Ag": 3.24}, "neighbours": {"Dy1": "6 Sn (4 at 3.19 and 2 at 3.26 Å) [octahedron]", "Dy2": "6 Ag (4 at 3.24 and 2 at 3.37 Å), 6 Sn (2 at 3.30 and 4 at 3.33 Å) and 1 Dy at 3.92 Å [2 more Sn at 3.89 Å]", "Ag": "4 Sn (1 at 2.72, 2 at 2.78 and 1 at 2.81 Å), 1 Ag at 2.90 Å and 3 Dy (2 at 3.24 and 1 at 3.37 Å)", "Sn1": "2 Ag at 2.72 Å, 1 Sn at 2.86 Å and 6 Dy (2 at 3.19 and 4 at 3.33 Å)", "Sn2": "6 Ag (4 at 2.78 and 2 at 2.81 Å) and 3 Dy (1 at 3.26 and 2 at 3.30 Å) [2 more Dy at 3.89 Å]"}, "lowest_mixture_of_other_formulas": [{"formula": "DyAgSn", "space_group": "P6_3mc", "share_of_atoms": 0.818, "formation_energy_eV_per_atom": -0.667, "structure_is_from": "the Materials Project"}, {"formula": "Ag", "share_of_atoms": 0.091}, {"formula": "Sn", "share_of_atoms": 0.091}], "energy_above_that_mixture_meV_per_atom": 9}, "structure": {"cell": {"a": 4.55, "b": 7.326, "c": 15.206}, "sites": [["Dy", "2a", 0, 0, 0], ["Dy", "4j", 0.5, 0, 0.3713], ["Ag", "8l", 0, 0.3019, 0.3284], ["Sn", "4h", 0, 0.1955, 0.5], ["Sn", "4i", 0, 0, 0.2144]], "relaxed_in": "r²SCAN", "before_relaxation": {"source": "a calculated one from the Materials Project", "space_group": "Immm", "cell": {"a": 4.58, "b": 7.406, "c": 15.346}, "sites": [["Dy", "2a", 0, 0, 0], ["Dy", "4j", 0.5, 0, 0.3725], ["Ag", "8l", 0, 0.3023, 0.3287], ["Sn", "4h", 0, 0.1963, 0.5], ["Sn", "4i", 0, 0, 0.2158]]}}, "notes_on_the_results": {"notes": ["The relaxed crystal is itself among the listed phases, one from the Materials Project, and the Materials Project or the COD lists a sample in its space group.", "No lower state came from starting with parallel spins."]}, "run_times": {"relaxation_and_ground_state": ["Our DFT code, r²SCAN single point, 4 runs (11 atoms): from 12 s (135 k-points, light settings) to 26 s (135 k-points, spin-polarised, light settings) on 4 vCPUs (AMD EPYC), summing to 77 s.", "Our DFT code, r²SCAN single point (11 atoms, 432 k-points): 13 s on 16 vCPUs (AMD EPYC).", "Our DFT code, r²SCAN relaxation (11 atoms, 160 k-points, 5 steps): 13 s on 16 vCPUs (AMD EPYC).", "Our DFT code, r²SCAN single point with band energies (11 atoms, 192 k-points, bands at 175 k-points): 18 s on 16 vCPUs (AMD EPYC)."]}}